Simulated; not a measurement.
{"material": "ZrO2 with Ga on 6.25% of the cation sites and compensating vacancies on 1.56% of the O sites, as a (001) film at -2% biaxial strain", "wanted": "its permittivity, stiffness and piezoelectric constants", "series": ["Fluorite oxides with 2 Ga on cation sites and 1 anion vacancy, in a cell of 32 formula units, as a (001) film at -2% strain: the host changes", "ZrO2 with 2 X on cation sites and 1 anion vacancy, in a cell of 32 formula units, as a (001) film at -2% strain: the element X changes", "ZrO2 with 2 Ga on cation sites and 1 anion vacancy, in a cell of 32 formula units, as a (001) film: the strain changes", "ZrO2 with 2n Ga on cation sites and n anion vacancies, in a cell of 32 formula units, as a (001) film at -2% strain: the number n changes"], "method": "Plane-wave PAW DFT in our DFT code, at 0 K, in a neutral periodic cell of 32 formula units, Zr30Ga2O63, with a smooth cutoff centred at 570 eV (510 in HSE06). Structures were searched with the learned potential PET-MAD, and relaxed on the forces of r²SCAN+rVV10. The cations are in one fixed quasi-random arrangement. Vacancies and guest anions are on the lowest sites that a search of each stress-free phase found. The search for the tetragonal phase leans against forms in which Hf and Zr lose their eighth bond, so such a form can lie lower. The film is a bulk cell with no surfaces, whose plane is held at this strain from the same composition's stress-free polar phase (positive is tensile). It can stretch and shear out of that plane. The other phases are clamped to that plane, each in the lowest of the orientations that fit it best. One that wasn't found may last in an orientation that fits less well. Values in r²SCAN, PBEsol and LDA are each relaxed again in that functional, on its own lattice. Gaps are between the last filled and the first empty level on four k-points that include Γ, after a search for lower electronic states, and HSE06's are on the r²SCAN+rVV10 structures. Optical permittivities and Born charges are by perturbation theory, on k-points that our DFT code refines. The ions' harmonic response, the stiffness and the Berry phases are by finite differences on the k-point (¼, ¼, ¼).", "definitions": "Permittivities are relative and at fixed strain, stiffnesses are at fixed field, and piezoelectric constants are the proper ones. All are those of one domain, with no part from moving walls, hopping defects or a change of phase. Axes 1, 2 and 3 are x, y and z, which lie along or near each cell's a, b and c. In the polar phase a is the long axis, and c points along the polarisation as counted from the fluorite structure. The tetragonal phase has a cell like the fluorite's, and its fourfold axis is that of its largest shift, which is usually a. d33f is along the normal of the film, with the plane across it clamped. A mean is a third of the trace. Stiffnesses are the slopes of the stress in the strained state, and C13 is that of σ3. The effective polar frequency is that at which one vibration with all the Born charges' strength would give the ions' part of the permittivity. The shifts are means along axis 3, for a field or a strain along it, and linearity is tested only there. Coordinations are Hoppe's effective ones.", "known_errors": ["Mean errors of r²SCAN+rVV10 against measurements at room temperature, with marks that were set beforehand: monoclinic and polar fluorites' static permittivity, 17% on 4 values (mark 25%); bulk yttria-stabilised zirconia's static permittivity, 21% on 4 values (mark 20%) and 44% on 1 change with doping, which misses; doped tetragonal and cubic films' static permittivity, 41% on 6 values (mark 25%), which misses; yttria-stabilised zirconia's optical permittivity, 9% on 1 value (mark 10%).", "For HfO2 and its alloys alone, the sizes were off by these amounts: static permittivity −31 to +145% (8 values).", "For ZrO2 and its alloys alone, the sizes were off by these amounts: static permittivity −11 to +27% (6 values); optical permittivity +9% (1 value).", "Laboratories differ by up to about half on these permittivities. Stiffnesses, piezoelectric constants, strained films and uncompensated vacancies weren't checked against measurements.", "Against denser k-meshes, in one or two doped cells, the semilocal permittivities, stiffnesses and e33 moved by 0.2% at most, and the shears' e by under 2%, but the one k-point splits tetragonal HfO2's two equal principal values by up to 6%.", "In 16 polar cells VASP, along our DFT code's patterns of shifts, differed on average by 2.9% in the ions' part of ε33, 3.7% in e33 and 0.6% in C33.", "In 3 doped hafnias, the standard deviation between two or three quasi-random arrangements was 0 to 2% in the monoclinic phase's mean static permittivity, 1 to 5% in the polar one's, 18 to 39% in the tetragonal one's and 7 to 43% in e33.", "In 5 doped zirconias, the standard deviation between two or three quasi-random arrangements was 0 to 1% in the monoclinic phase's mean static permittivity, 1 to 10% in the polar one's, 2 to 7% in the tetragonal one's and 3 to 32% in e33."], "doubts": ["Some of these results are doubtful; see the notes after them."], "phases": {"polar orthorhombic (Pca2₁)": {"mean_static_permittivity": {"r²SCAN+rVV10": 26.5, "r²SCAN": 27.2, "PBEsol": 28.0, "LDA": 26.9}, "static_permittivity_normal_to_the_film": {"r²SCAN+rVV10": 34.1, "r²SCAN": 35.2, "PBEsol": 35.9, "LDA": 35.0}, "static_permittivity_11_22_33": {"r²SCAN+rVV10": [20.3, 24.9, 34.1], "r²SCAN": [20.8, 25.6, 35.2], "PBEsol": [21.5, 26.6, 35.9], "LDA": [20.3, 25.6, 35.0]}, "mean_optical_permittivity": {"r²SCAN+rVV10": 5.0, "r²SCAN": 4.98, "PBEsol": 5.45, "LDA": 5.43}, "e33_C_per_m2": {"r²SCAN+rVV10": -0.5, "r²SCAN": -0.3, "PBEsol": -0.34, "LDA": -0.68}, "e31_C_per_m2": {"r²SCAN+rVV10": -0.13, "r²SCAN": -0.32, "PBEsol": 0.21, "LDA": 0.44}, "e32_C_per_m2": {"r²SCAN+rVV10": -2.01, "r²SCAN": -1.99, "PBEsol": -1.89, "LDA": -1.86}, "e15_C_per_m2": {"r²SCAN+rVV10": 0.06, "r²SCAN": 0.02, "PBEsol": 0.08, "LDA": 0.14}, "e24_C_per_m2": {"r²SCAN+rVV10": 1.06, "r²SCAN": 1.08, "PBEsol": 1.13, "LDA": 1.19}, "d33f_pm_per_V": {"r²SCAN+rVV10": -1.24, "r²SCAN": -0.8, "PBEsol": -0.9, "LDA": -1.64}, "C11_C22_C33_GPa": {"r²SCAN+rVV10": [394, 398, 419], "r²SCAN": [378, 396, 416], "PBEsol": [377, 385, 404], "LDA": [411, 410, 430]}, "C23_C13_C12_GPa": {"r²SCAN+rVV10": [151, 123, 186], "r²SCAN": [149, 115, 176], "PBEsol": [149, 122, 184], "LDA": [159, 141, 201]}, "C44_C55_C66_GPa": {"r²SCAN+rVV10": [74, 74, 119], "r²SCAN": [72, 69, 115], "PBEsol": [68, 69, 113], "LDA": [71, 73, 121]}, "gap_eV": {"r²SCAN+rVV10": 4.12, "r²SCAN": 4.13, "PBEsol": 3.65, "LDA": 3.67, "HSE06": 5.25}, "lattice_constants_A": {"r²SCAN+rVV10": [5.156, 4.95, 5.143], "r²SCAN": [5.175, 4.96, 5.153], "PBEsol": [5.142, 4.94, 5.134], "LDA": [5.093, 4.907, 5.097]}, "what_explains_them_in_r²SCAN+rVV10": {"angles_deg": [90.4, 90.4, 90.0], "volume_per_cation_site_A3": 32.81, "density_g_per_cm3": 6.143, "by_element": {"Ga": {"coordination": 5.2, "bond_A": 1.963, "bader_charge_e": 2.02, "mean_born_charge_e": 3.54, "shift_against_O_pm_per_MV_per_cm": 1.0, "shift_against_O_pm_per_percent_of_strain": -1.19}, "Zr": {"coordination": 6.7, "bond_A": 2.127, "bader_charge_e": 2.68, "mean_born_charge_e": 5.34, "shift_against_O_pm_per_MV_per_cm": 1.23, "shift_against_O_pm_per_percent_of_strain": -0.55}, "O": {"coordination": 3.4, "bond_A": 2.116, "bader_charge_e": -1.34, "mean_born_charge_e": -2.66}}, "mean_stress_in_the_plane_GPa": -9.1, "anions'_mean_polar_shift_A": 0.254, "vacancies'_and_guest_anions'_sites": [{"what": "anion vacancy", "bonded_sites": ["Ga", "Zr", "Zr"], "nearest_dopant_A": 2.1}], "effective_polar_frequency_per_cm": 295, "ions'_part_of_the_permittivity_33": {"linear": 29.2, "between fields of ±1 MV/cm": 29.3}, "with_the_ions_clamped": {"e33_C_per_m2": 0.63, "C33_GPa": 452}, "ions'_part_of_e33_C_per_m2": {"linear": -1.13, "between strains of ±0.5%": -1.13}}}, "tetragonal (P4₂/nmc)": {"orientation": "It has its fourfold axis in the film's plane.", "mean_static_permittivity": {"r²SCAN+rVV10": 34.5, "r²SCAN": 37.3, "PBEsol": 36.9, "LDA": 32.3}, "static_permittivity_normal_to_the_film": {"r²SCAN+rVV10": 43.8, "r²SCAN": 49.1, "PBEsol": 46.4, "LDA": 37.3}, "static_permittivity's_principal_values": {"r²SCAN+rVV10": [19.3, 40.2, 43.9], "r²SCAN": [19.1, 43.7, 49.2], "PBEsol": [20.9, 43.3, 46.6], "LDA": [21.7, 37.1, 38.1]}, "mean_optical_permittivity": {"r²SCAN+rVV10": 5.04, "r²SCAN": 5.02, "PBEsol": 5.51, "LDA": 5.51}, "gap_eV": {"r²SCAN+rVV10": 4.44, "r²SCAN": 4.45, "PBEsol": 3.97, "LDA": 3.97, "HSE06": 5.56}, "lattice_constants_A": {"r²SCAN+rVV10": [5.156, 4.95, 5.113], "r²SCAN": [5.175, 4.96, 5.124], "PBEsol": [5.142, 4.94, 5.101], "LDA": [5.093, 4.907, 5.061]}, "share_of_Hf_and_Zr_with_eight_bonds_of_those_that_vacancies_allow": {"r²SCAN+rVV10": 1.0, "r²SCAN": 1.0, "PBEsol": 1.0, "LDA": 1.0}, "what_explains_them_in_r²SCAN+rVV10": {"angles_deg": [89.7, 89.5, 90.0], "volume_per_cation_site_A3": 32.62, "density_g_per_cm3": 6.179, "by_element": {"Ga": {"coordination": 4.1, "bond_A": 1.887, "bader_charge_e": 2.0, "mean_born_charge_e": 3.33, "shift_against_O_pm_per_MV_per_cm": 1.04}, "Zr": {"coordination": 6.7, "bond_A": 2.142, "bader_charge_e": 2.69, "mean_born_charge_e": 5.41, "shift_against_O_pm_per_MV_per_cm": 1.49}, "O": {"coordination": 3.3, "bond_A": 2.124, "bader_charge_e": -1.35, "mean_born_charge_e": -2.68}}, "mean_stress_in_the_plane_GPa": -7.1, "anions'_mean_tetragonal_shift_along_a_b_c_A": [0.25, 0.0, 0.07], "vacancies'_and_guest_anions'_sites": [{"what": "anion vacancy", "bonded_sites": ["Ga", "Zr", "Zr", "Zr"], "nearest_dopant_A": 2.4}], "effective_polar_frequency_per_cm": 253, "ions'_part_of_the_permittivity_33": {"linear": 38.6, "between fields of ±1 MV/cm": 38.7}}}, "monoclinic (P2₁/c)": {"orientation": "It has its long axis (when stress-free) along the film's normal and its twofold axis in the film's plane.", "mean_static_permittivity": {"r²SCAN+rVV10": 19.0, "r²SCAN": 19.5, "PBEsol": 19.8, "LDA": 18.8}, "static_permittivity_normal_to_the_film": {"r²SCAN+rVV10": 16.4, "r²SCAN": 16.9, "PBEsol": 17.0, "LDA": 16.1}, "static_permittivity's_principal_values": {"r²SCAN+rVV10": [16.0, 20.0, 21.0], "r²SCAN": [16.3, 20.7, 21.5], "PBEsol": [16.6, 20.9, 22.0], "LDA": [15.8, 19.6, 20.9]}, "mean_optical_permittivity": {"r²SCAN+rVV10": 4.85, "r²SCAN": 4.81, "PBEsol": 5.27, "LDA": 5.26}, "gap_eV": {"r²SCAN+rVV10": 4.08, "r²SCAN": 4.12, "PBEsol": 3.53, "LDA": 3.52, "HSE06": 5.19}, "lattice_constants_A": {"r²SCAN+rVV10": [5.156, 4.95, 5.367], "r²SCAN": [5.175, 4.96, 5.396], "PBEsol": [5.142, 4.94, 5.37], "LDA": [5.093, 4.907, 5.323]}, "what_explains_them_in_r²SCAN+rVV10": {"angles_deg": [97.7, 90.2, 90.0], "volume_per_cation_site_A3": 33.93, "density_g_per_cm3": 5.939, "by_element": {"Ga": {"coordination": 5.3, "bond_A": 1.983, "bader_charge_e": 2.0, "mean_born_charge_e": 3.52, "shift_against_O_pm_per_MV_per_cm": 0.88}, "Zr": {"coordination": 6.5, "bond_A": 2.119, "bader_charge_e": 2.67, "mean_born_charge_e": 5.28, "shift_against_O_pm_per_MV_per_cm": 0.45}, "O": {"coordination": 3.3, "bond_A": 2.111, "bader_charge_e": -1.34, "mean_born_charge_e": -2.62}}, "mean_stress_in_the_plane_GPa": -8.2, "vacancies'_and_guest_anions'_sites": [{"what": "anion vacancy", "bonded_sites": ["Ga", "Zr", "Zr"], "nearest_dopant_A": 2.0}], "effective_polar_frequency_per_cm": 358, "ions'_part_of_the_permittivity_33": {"linear": 11.8, "between fields of ±1 MV/cm": 11.8}}}}, "changes": {"from": "ZrO2 with Ga on 6.25% of the cation sites and compensating vacancies on 1.56% of the O sites, as a (001) film at 0% biaxial strain", "the polar phase's static permittivity normal to the film": {"r²SCAN+rVV10": -1.4, "r²SCAN": -0.9, "PBEsol": 0.0, "LDA": -0.9, "methods_agree_on_the_sign": "too close to tell"}, "the polar phase's e33, in C/m²": {"r²SCAN+rVV10": 0.78, "r²SCAN": 0.81, "PBEsol": 0.86, "LDA": 0.64, "methods_agree_on_the_sign": "yes"}, "the polar phase's d33 with its plane clamped, in pm/V": {"r²SCAN+rVV10": 2.15, "r²SCAN": 2.17, "PBEsol": 2.42, "LDA": 1.86, "methods_agree_on_the_sign": "yes"}, "the tetragonal phase's static permittivity normal to the film, with its fourfold axis in the film's plane": {"r²SCAN+rVV10": -11.6, "r²SCAN": -15.2, "PBEsol": -13.8, "LDA": -10.5, "methods_agree_on_the_sign": "yes"}, "the monoclinic phase's static permittivity normal to the film, with its long axis (when stress-free) along the film's normal and its twofold axis in the film's plane": {"r²SCAN+rVV10": -0.3, "r²SCAN": -0.1, "PBEsol": -0.4, "LDA": -0.4, "methods_agree_on_the_sign": "too close to tell"}}, "r²SCAN+rVV10_structure_of_the_polar_phase": {"cell_A": [[10.312, 0.0, 0.0], [0.0, 9.899, 0.0], [-0.066, -0.068, 10.285]], "fractional_positions": {"Ga": "0.0002 0.9927 0.9940; 0.7775 0.5063 0.7333", "Zr": "0.9848 0.9925 0.4976; 0.0142 0.7611 0.7508; 0.0134 0.7643 0.2411; 0.9790 0.4908 0.9952; 0.9872 0.4938 0.4979; 0.0029 0.2548 0.7513; 0.0167 0.2556 0.2504; 0.7664 0.9895 0.7546; 0.7547 0.9910 0.2544; 0.7398 0.7535 0.9908; 0.7343 0.7596 0.4998; 0.7671 0.4891 0.2526; 0.7317 0.2677 0.9839; 0.7369 0.2665 0.5117; 0.4905 0.9877 0.0038; 0.4847 0.9921 0.5037; 0.5165 0.7515 0.7503; 0.5163 0.7529 0.2490; 0.4790 0.4883 0.0043; 0.4856 0.4906 0.5058; 0.5095 0.2595 0.7516; 0.5213 0.2588 0.2568; 0.2661 0.9891 0.7547; 0.2673 0.9906 0.2508; 0.2357 0.7583 0.0012; 0.2336 0.7598 0.4997; 0.2594 0.4910 0.7511; 0.2649 0.4883 0.2529; 0.2286 0.2531 0.0005; 0.2344 0.2594 0.5040", "O": "0.8682 0.8530 0.8669; 0.8828 0.8589 0.6197; 0.8634 0.8538 0.3675; 0.8877 0.8995 0.1117; 0.9330 0.5935 0.8181; 0.8164 0.5919 0.5657; 0.9364 0.5905 0.3161; 0.8184 0.5935 0.0794; 0.8510 0.3723 0.8619; 0.8863 0.3631 0.6223; 0.8689 0.3537 0.3736; 0.8792 0.3406 0.1161; 0.9107 0.1095 0.8718; 0.8280 0.1033 0.5949; 0.9261 0.0917 0.3211; 0.6184 0.8897 0.8746; 0.6334 0.8990 0.6252; 0.6160 0.8951 0.3739; 0.6408 0.8803 0.1248; 0.6838 0.6482 0.8160; 0.5638 0.6658 0.5660; 0.6833 0.6571 0.3215; 0.5660 0.6565 0.0667; 0.5998 0.3792 0.8881; 0.6372 0.4040 0.6397; 0.6200 0.3963 0.3817; 0.6312 0.3918 0.1283; 0.6723 0.1529 0.8234; 0.5683 0.1652 0.5733; 0.6844 0.1584 0.3383; 0.6162 0.1315 0.0929; 0.3697 0.8527 0.8771; 0.3823 0.8544 0.6268; 0.3676 0.8541 0.3754; 0.3893 0.8549 0.1247; 0.4308 0.5859 0.8208; 0.3145 0.5891 0.5693; 0.4339 0.5854 0.3207; 0.3111 0.5871 0.0741; 0.3543 0.3544 0.8754; 0.3811 0.3570 0.6267; 0.3704 0.3513 0.3781; 0.3832 0.3477 0.1272; 0.4291 0.0925 0.8323; 0.3203 0.0925 0.5780; 0.4362 0.0894 0.3231; 0.3297 0.0934 0.0749; 0.1147 0.9010 0.8804; 0.1327 0.8987 0.6252; 0.1150 0.8958 0.3740; 0.1433 0.8879 0.1280; 0.1832 0.6641 0.8198; 0.0663 0.6631 0.5701; 0.1810 0.6612 0.3171; 0.0597 0.6639 0.0630; 0.1067 0.3902 0.8735; 0.1304 0.3944 0.6254; 0.1200 0.3946 0.3748; 0.1292 0.3922 0.1231; 0.1724 0.1560 0.8207; 0.0669 0.1593 0.5736; 0.1823 0.1572 0.3269; 0.0687 0.1442 0.0801"}}, "notes_on_the_results": {"doubts": ["The methods disagree widely on the polar phase's e33, in C/m²: from -0.68 to -0.3."]}, "run_times": ["one phase's search with PET-MAD, and its r²SCAN+rVV10 relaxations in our DFT code, 3 runs (95 atoms): 657 to 851 s each on 4 vCPUs (AMD EPYC).", "one phase's search with PET-MAD, and its r²SCAN+rVV10 relaxations in our DFT code, 3 runs (95 atoms): 830 to 1,547 s each on 8 vCPUs (AMD EPYC).", "one phase's r²SCAN+rVV10 relaxations in our DFT code as a clamped film, with starts and steps from PET-MAD, 3 runs (95 atoms): 122 to 616 s each on 8 vCPUs (AMD EPYC, Intel Xeon).", "r²SCAN+rVV10 relaxations and responses to fields and strains, for 3 phases, in our DFT code (95 atoms): 2,030 s on 16 vCPUs (AMD EPYC).", "the phases relaxed again in r²SCAN, in our DFT code, with steps from PET-MAD (95 atoms): 171 s on 8 vCPUs (AMD EPYC).", "r²SCAN relaxations and responses to fields and strains, for 3 phases, in our DFT code (95 atoms): 2,600 s on 16 vCPUs (Intel Xeon).", "the phases relaxed again in PBEsol, in our DFT code, with steps from PET-MAD (95 atoms): 121 s on 8 vCPUs (AMD EPYC).", "PBEsol relaxations and responses to fields and strains, for 3 phases, in our DFT code (95 atoms): 889 s on 16 vCPUs (AMD EPYC).", "the phases relaxed again in LDA, in our DFT code, with steps from PET-MAD (95 atoms): 141 s on 8 vCPUs (Intel Xeon).", "LDA relaxations and responses to fields and strains, for 3 phases, in our DFT code (95 atoms): 787 s on 16 vCPUs (AMD EPYC).", "HSE06 single points in our DFT code, with a search for lower electronic states (95 atoms): 876 s on 16 vCPUs (Intel Xeon)."]}